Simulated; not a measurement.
{"formula": "CaZn2N2", "space_group": "P-3m1", "property": "the gap and the moments in a hybrid functional", "method": {"name": "a hybrid functional, starting from the crystal as relaxed in r²SCAN", "program": "dft", "settings": {"hybrid": "r2SCANh"}, "run_in": "r²SCANh", "as_run": ["The DFT code calculated the crystal as relaxed in r²SCAN, with no atom moved, in r²SCANh, which has 10% exact exchange at every range, with the rest of exchange and correlation from r²SCAN."], "in_general": "Bands and any moments are made self-consistent in the hybrid from the ground state's magnetic order, with atoms held and without spin–orbit coupling. The less a crystal screens, the more exact exchange it needs. In our tests against 125 nonmagnetic solids' measured gaps, HSE06 was mostly nearer where PBE0 gave under 5 eV, which averaged 0.5 too wide. PBE0 was nearer above. Beyond 6.5 eV both fell short. The DFT code gives the levels and the moments, and our own scripts find the band edges among them."}, "notes": ["The DFT code calculated the crystal as relaxed in r²SCAN, with no atom moved, in r²SCANh, which has 10% exact exchange at every range, with the rest of exchange and correlation from r²SCAN."], "values": {"band_gap_by_r²SCANh_in_eV": 1.79}, "structure": {"cell": {"a": 3.44, "c": 5.977}, "sites": [["Ca", "1a", 0, 0, 0], ["Zn", "2d", "1/3", "2/3", 0.3617], ["N", "2d", "1/3", "2/3", 0.7387]], "relaxed_in": "r²SCAN", "starting_structure": "a calculated one from the Materials Project"}, "notes_on_the_results": {"notes": ["Band gap (r²SCANh): 1.79 eV, direct, at Γ. r²SCAN's own gap is 1.13 eV, and direct."]}, "run_times": {"this_calculation": ["r²SCANh single point (5 atoms, 288 k-points): 10 s on 16 vCPUs (Intel Xeon)."]}}